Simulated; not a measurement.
{"material": "amorphous Hf₀.₈Zr₀.₂O₂ on GaN", "family": "amorphous insulators on GaN and silicon carbide", "design": {"channel": "GaN", "host": "Hf", "guest": "Zr", "share": 0.2, "nitrogen": 0}, "what": "band alignment of amorphous Hf₀.₈Zr₀.₂O₂ on GaN(0001)", "method": "The line-up is the mean of 10 stacks in r²SCAN, and the insulator's edges are the median of 6 vibrating cells in dielectric-dependent PBE0. All were quenched with the learned potential PET-MAD. The channel's edges are HSE06's, with spin–orbit coupling. The code is our DFT code, but for the channel's lattice and spin–orbit shift and the permittivity, which are VASP's. The interfaces are abrupt, with no interlayer. A stack has a gap if r²SCAN gives it over 0.3 eV at its one k-point. The others are averaged in, and the barriers are unsound if they are the majority. The optical permittivity is from r²SCAN in VASP.", "check_against_measurements": {"summary": "Barriers for holes were compared with 18 photoemission values from three groups, mostly of simple oxides on GaN. A change of insulator within one group's values was 0.63 eV off, against 1.03 eV for predicting no change, but among the metal oxides alone it was hardly better than predicting no change. Barriers for electrons failed the same check (1.6 eV off, no better than no change), and oxynitrides, the interface's own dipole and the other properties are unchecked.", "properties": {"barrier for holes": {"bar": "missed, with an error in a change of 0.63 eV, where 0.5 was allowed and predicting no change gives 1.03", "least_change_taken_as_resolved": "0.65 eV"}}, "failed": {"barrier for electrons": "an error in a change of 1.63 eV, against a bar of 0.50 and 1.60 for predicting no change"}}, "caveats": ["The hybrid's gaps of these glasses can miss those of real films by about 2 eV either way. Silica's is 9.9 eV against a measured 8.9 (Afanas'ev and Stesmans, 2000), and MgO's barriers on GaN are 2.3 eV for holes and 0.1 for electrons, against a measured 1.2 and 2.8 (Supardan and colleagues, 2019)."], "caution": "Some of these results are doubtful; see the notes after them.", "against_photoemission": "This very pair wasn't compared. In the check's HfO₂ on GaN, the barrier for holes is 0.31 eV above the median of 2 series of measurements (whose values span 1.3 eV). This design may miss by another amount.", "percent_of_stacks_with_a_gap": 100.0, "channel_gap_ev": 3.154, "values": {"electron_barrier_ev": 1.773, "hole_barrier_ev": 1.138, "insulator_gap_ev": 6.065, "density_g_cm3": 8.292, "optical_permittivity": 4.254}, "standard_errors_of_sampling": {"electron_barrier_ev": 0.085, "hole_barrier_ev": 0.074, "insulator_gap_ev": 0.09, "density_g_cm3": 0.069, "optical_permittivity": 0.045}, "definitions": "The barrier for holes is the channel's valence edge less the insulator's, and that for electrons is the insulator's conduction edge less the channel's. By our own rule, the glass's valence edge passes over one filled level for every 20 anions, which in oxides usually puts it 0.2 to 0.7 eV under the highest, and with nitrogen can put it further. Its conduction edge passes over up to as many empty levels that are spread over fewer than ten atoms.", "notes_on_the_results": {"known_limit": "Against 12 measured cases on GaN and SiC, ten of this method's conduction edges were within about 0.8 eV, as often high as low. MgO's was about 3 eV too low, and that of an oxide of Al and Ti 1.5 eV too high. So a change in the barrier for electrons between insulators was no better than predicting none. "}, "run_times": ["r²SCAN and HSE06 on the channel's crystal in our DFT code (4 atoms): 11 s on 16 vCPUs (Intel Xeon).", "melt, quench and vibrations of the glass with PET-MAD, 6 runs (105 atoms): 1,433 to 2,146 s each on 4 vCPUs (AMD EPYC).", "r²SCAN relaxation of the glass in our DFT code, 6 runs (105 atoms): 159 to 619 s each on 16 vCPUs (AMD EPYC, Intel Xeon).", "levels of the glass in our DFT code, once with HSE06 and twice with dielectric-dependent PBE0, 6 runs (105 atoms): 418 to 557 s each on 16 vCPUs (AMD EPYC).", "melt and quench of the insulator on the channel with PET-MAD, 10 runs (282 atoms): 700 to 2,130 s each on 16 vCPUs (AMD EPYC, Intel Xeon).", "r²SCAN relaxation of the stack in our DFT code, 10 runs (372 atoms): 416 to 819 s each on 16 vCPUs (AMD EPYC, Intel Xeon)."]}